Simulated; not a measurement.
{"formula": "MgRh2Bi", "space_group": "Fm-3m", "property": "relaxed structure and formation energy", "method": {"name": "r²SCAN", "program": "dft", "known_error": "On compounds other than oxides and halides in our tests, it missed measured formation enthalpies by 0.06 eV per atom and volumes by 1.6% on average. Its competing phases and elements may have used any of our builds. Put on one zero, their energies agreed within 0.13 meV per atom in nine of ten, but about one magnetic run in fifty ended in another state."}, "notes": ["A learned potential took the relaxation's first steps, and DFT finished it. No distortion of lower symmetry was looked for, except any that an order of spins or orbitals brings, so the crystal may be unstable against one.", "The values with spin–orbit coupling rest on a further run, with no atom moved and the spins started along c. All the others leave it out. In our tests on four compounds of Pb, formation energies lay 0.12 eV per atom below measured enthalpies on average without the coupling, and 0.03 below with it.", "The hull is built from a list of measured and predicted phases of these elements, in the same method. Most of those were relaxed by a learned potential and then loosely by DFT, which in a few left the potential's cell as it was.", "In our tests the cohesive energies of 22 transition metals missed by 0.4 eV per atom on average, and a compound carries its elements' errors in proportion.", "Without spin–orbit coupling, which lowers free atoms of Tl, Pb, Bi and Po, the cohesive energy is too high.", "The states at the Fermi level are averaged over about 0.1 eV.", "The formation energy is relative to hcp Mg, fcc Rh and rhombohedral Bi.", "Our list of phases has no other structure of this formula, so none was compared.", "The magnetic orders were compared without spin–orbit coupling, which is strong on Rh, and can change which is lowest."], "caution": "Some of these results are doubtful; see the notes after them.", "values": {"formation_energy_eV_per_atom": -0.286, "energy_above_hull_meV_per_atom": 103, "cohesive_energy_eV_per_atom": 4.0, "band_gap_eV": 0.0, "states_at_fermi_level_per_eV_per_atom": 0.4, "unenhanced_sommerfeld_coefficient_mJ_per_K2_per_mol_of_atoms": 0.94, "density_g_per_cm3": 10.78, "volume_Å3_per_atom": 16.91, "magnetic_order": "ferromagnetic", "kind_of_order_is_decided_in_this_method": true, "net_moment_μB_per_formula_unit": 0.87, "formation_energy_with_spin_orbit_eV_per_atom": -0.228, "band_gap_with_spin_orbit_eV": 0.0, "states_at_fermi_level_with_spin_orbit_per_eV_per_atom": 0.42, "dimensions_of_bonding": 3, "is_polar": false, "nearest_neighbours_Å": {"Mg–Rh": 2.8, "Rh–Bi": 2.8}, "neighbours": {"Mg": "8 Rh at 2.80 Å and 6 Bi at 3.23 Å", "Rh": "4 Mg at 2.80 Å, 4 Bi at 2.80 Å and 6 Rh at 3.23 Å", "Bi": "8 Rh at 2.80 Å and 6 Mg at 3.23 Å"}, "lowest_mixture_of_other_formulas": [{"formula": "Mg3Rh4Bi", "space_group": "Im-3m", "share_of_atoms": 0.667, "formation_energy_eV_per_atom": -0.487, "structure_is_from": "our own calculations"}, {"formula": "RhBi", "space_group": "P6_3/mmc", "share_of_atoms": 0.333, "formation_energy_eV_per_atom": -0.192, "structure_is_from": "the Materials Project"}], "energy_above_that_mixture_meV_per_atom": 103}, "structure": {"cell": {"a": 6.468}, "sites": [["Mg", "4a", 0, 0, 0], ["Rh", "8c", 0.25, 0.25, 0.25], ["Bi", "4b", 0.5, 0.5, 0.5]], "relaxed_in": "r²SCAN", "before_relaxation": {"source": "a calculated one from the Alexandria database", "space_group": "Fm-3m", "cell": {"a": 6.521}, "sites": [["Mg", "4a", 0, 0, 0], ["Rh", "8c", 0.25, 0.25, 0.25], ["Bi", "4b", 0.5, 0.5, 0.5]]}}, "notes_on_the_results": {"notes": ["DFT often gives a metal weak moments that the real one lacks, so this one's may not be real."]}, "run_times": {"relaxation_and_ground_state": ["The learned potential PET-MAD, first guess at the structure, which DFT may not use (4 atoms): 13 s on 4 vCPUs (AMD EPYC).", "r²SCAN single point, 8 runs: from 4 s (4 atoms, 9×9×9 k-mesh, light settings) to 18 s (8 atoms, 432 k-points, spin-polarised, light settings) on 4 vCPUs (Intel Xeon), summing to 73 s.", "r²SCAN single point (16 atoms, 216 k-points, spin-polarised, light settings): 9 s on 16 vCPUs (Intel Xeon).", "r²SCAN relaxation, 2 runs (4 atoms): 8 s (8×8×8 k-mesh, spin-polarised, 4 steps) and 13 s (15×15×15 k-mesh, 5 steps) on 4 vCPUs (Intel Xeon).", "r²SCAN relaxation (4 atoms, 15×15×15 k-mesh, spin-polarised, 4 steps): 7 s on 16 vCPUs (Intel Xeon).", "r²SCAN single point (4 atoms, 9×9×9 k-mesh, spin-polarised, light settings): 20 s on 4 vCPUs (Intel Xeon).", "r²SCAN single point with band energies (4 atoms, 15×15×15 k-mesh, bands at 108 k-points, spin-polarised): 21 s on 4 vCPUs (Intel Xeon).", "r²SCAN single point with density of states (4 atoms, 2,000 k-points, spin-polarised): 11 s on 4 vCPUs (Intel Xeon).", "r²SCAN+SOC single point with density of states (4 atoms, 2,000 k-points): 37 s on 16 vCPUs (Intel Xeon).", "Together these used 25 vCPU-minutes."]}}